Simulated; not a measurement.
{"formula": "CeHf7O16", "space_group": "P1", "property": "shifts of the vibrations at Γ with pressure", "method": {"name": "harmonic modes at Γ, from force constants by perturbation theory in r²SCAN, in cells with 2% less and more volume, with the shape and atoms relaxed", "program": "The DFT code, with our own scripts for the modes and their slopes", "known_error": "In our tests on 14 insulators without moments, half of 62 measured slopes, all under 10 cm⁻¹ per GPa, were met within 0.4, and nine in ten within 1.1."}, "notes": ["A Grüneisen parameter is −d ln ν/d ln V, and a slope is that times the frequency over the bulk modulus, both at zero pressure and 0 K.", "In our tests, two codes' Grüneisen parameters differed by up to 0.15 for lines above 170 cm⁻¹, and mostly by up to 0.4 for those from 90 to 150, and none under 90 was compared. For a line near 90 cm⁻¹ that pressure softens fast, they were −5.9 and −4.4.", "Polar modes are taken at their transverse frequencies.", "The cell's angles change too, so the axes' changes needn't add up to the volume's.", "The values leave out spin–orbit coupling.", "The remaining notes are on the crystal's structure and ground state.", "The gap in r²SCAN is typically 20 to 30% too narrow, by our tests.", "With spin–orbit coupling a gap in r²SCAN is usually too narrow, so it needn't be nearer the real one than the gap without."], "caution": "The crystal's structure or ground state is in some doubt; see the notes after the results.", "values": {"highest_mode_slope_cm-1_per_GPa": 3.4, "highest_mode_gruneisen_parameter": 0.99, "least_gruneisen_parameter_of_modes_from_50_cm-1": 0.82, "modes": [{"frequency_cm-1": 93, "symmetry": "A", "allowed_in": "Raman and infrared", "gruneisen_parameter": 3.2, "slope_cm-1_per_GPa": 1.4, "kinetic_energy_and_motion": "Hf 87%"}, {"frequency_cm-1": 95, "symmetry": "A", "allowed_in": "Raman and infrared", "gruneisen_parameter": 1.4, "slope_cm-1_per_GPa": 0.6, "kinetic_energy_and_motion": "Hf 56%, Ce 37%"}, {"frequency_cm-1": 100, "symmetry": "A", "allowed_in": "Raman and infrared", "gruneisen_parameter": 1.8, "slope_cm-1_per_GPa": 0.8, "kinetic_energy_and_motion": "Hf 89%"}, {"frequency_cm-1": 104, "symmetry": "A", "allowed_in": "Raman and infrared", "gruneisen_parameter": 2.0, "slope_cm-1_per_GPa": 1.0, "kinetic_energy_and_motion": "Hf 91%"}, {"frequency_cm-1": 106, "symmetry": "A", "allowed_in": "Raman and infrared", "gruneisen_parameter": 1.6, "slope_cm-1_per_GPa": 0.8, "kinetic_energy_and_motion": "Hf 74%, Ce 20%"}, {"frequency_cm-1": 108, "symmetry": "A", "allowed_in": "Raman and infrared", "gruneisen_parameter": 1.9, "slope_cm-1_per_GPa": 1.0, "kinetic_energy_and_motion": "Hf 80%, O 19%"}, {"frequency_cm-1": 112, "symmetry": "A", "allowed_in": "Raman and infrared", "gruneisen_parameter": 1.2, "slope_cm-1_per_GPa": 0.7, "kinetic_energy_and_motion": "Hf 96%"}, {"frequency_cm-1": 115, "symmetry": "A", "allowed_in": "Raman and infrared", "gruneisen_parameter": 1.0, "slope_cm-1_per_GPa": 0.5, "kinetic_energy_and_motion": "Hf 86%"}, {"frequency_cm-1": 115, "symmetry": "A", "allowed_in": "Raman and infrared", "gruneisen_parameter": 1.4, "slope_cm-1_per_GPa": 0.8, "kinetic_energy_and_motion": "Hf 74%, Ce 18%"}, {"frequency_cm-1": 124, "symmetry": "A", "allowed_in": "Raman and infrared", "gruneisen_parameter": 2.9, "slope_cm-1_per_GPa": 1.7, "kinetic_energy_and_motion": "Hf 93%"}, {"frequency_cm-1": 128, "symmetry": "A", "allowed_in": "Raman and infrared", "gruneisen_parameter": 1.7, "slope_cm-1_per_GPa": 1.0, "kinetic_energy_and_motion": "Hf 73%, Ce 25%"}, {"frequency_cm-1": 136, "symmetry": "A", "allowed_in": "Raman and infrared", "gruneisen_parameter": 2.1, "slope_cm-1_per_GPa": 1.4, "kinetic_energy_and_motion": "Hf 89%"}, {"frequency_cm-1": 139, "symmetry": "A", "allowed_in": "Raman and infrared", "gruneisen_parameter": 1.9, "slope_cm-1_per_GPa": 1.2, "kinetic_energy_and_motion": "Hf 80%"}, {"frequency_cm-1": 148, "symmetry": "A", "allowed_in": "Raman and infrared", "gruneisen_parameter": 0.9, "slope_cm-1_per_GPa": 0.7, "kinetic_energy_and_motion": "Hf 65%, O 30%"}, {"frequency_cm-1": 152, "symmetry": "A", "allowed_in": "Raman and infrared", "gruneisen_parameter": 1.8, "slope_cm-1_per_GPa": 1.3, "kinetic_energy_and_motion": "Hf 80%, O 20%"}, {"frequency_cm-1": 197, "symmetry": "A", "allowed_in": "Raman and infrared", "gruneisen_parameter": 2.37, "slope_cm-1_per_GPa": 2.2, "kinetic_energy_and_motion": "O 61%, Hf 38%"}, {"frequency_cm-1": 206, "symmetry": "A", "allowed_in": "Raman and infrared", "gruneisen_parameter": 1.46, "slope_cm-1_per_GPa": 1.4, "kinetic_energy_and_motion": "Hf 74%, O 25%"}, {"frequency_cm-1": 212, "symmetry": "A", "allowed_in": "Raman and infrared", "gruneisen_parameter": 1.33, "slope_cm-1_per_GPa": 1.3, "kinetic_energy_and_motion": "Hf 61%, O 31%"}, {"frequency_cm-1": 219, "symmetry": "A", "allowed_in": "Raman and infrared", "gruneisen_parameter": 1.42, "slope_cm-1_per_GPa": 1.5, "kinetic_energy_and_motion": "Hf 74%, O 21%"}, {"frequency_cm-1": 222, "symmetry": "A", "allowed_in": "Raman and infrared", "gruneisen_parameter": 2.21, "slope_cm-1_per_GPa": 2.3, "kinetic_energy_and_motion": "Hf 53%, O 40%"}, {"frequency_cm-1": 232, "symmetry": "A", "allowed_in": "Raman and infrared", "gruneisen_parameter": 1.97, "slope_cm-1_per_GPa": 2.2, "kinetic_energy_and_motion": "Hf 57%, O 31%"}, {"frequency_cm-1": 246, "symmetry": "A", "allowed_in": "Raman and infrared", "gruneisen_parameter": 1.46, "slope_cm-1_per_GPa": 1.7, "kinetic_energy_and_motion": "Hf 45%, O 45%"}, {"frequency_cm-1": 249, "symmetry": "A", "allowed_in": "Raman and infrared", "gruneisen_parameter": 1.87, "slope_cm-1_per_GPa": 2.2, "kinetic_energy_and_motion": "O 50%, Hf 34%, Ce 16%"}, {"frequency_cm-1": 255, "symmetry": "A", "allowed_in": "Raman and infrared", "gruneisen_parameter": 1.06, "slope_cm-1_per_GPa": 1.3, "kinetic_energy_and_motion": "Hf 43%, O 40%, Ce 17%"}, {"frequency_cm-1": 273, "symmetry": "A", "allowed_in": "Raman and infrared", "gruneisen_parameter": 1.49, "slope_cm-1_per_GPa": 1.9, "kinetic_energy_and_motion": "O 50%, Hf 35%"}, {"frequency_cm-1": 278, "symmetry": "A", "allowed_in": "Raman and infrared", "gruneisen_parameter": 1.28, "slope_cm-1_per_GPa": 1.7, "kinetic_energy_and_motion": "O 88%"}, {"frequency_cm-1": 281, "symmetry": "A", "allowed_in": "Raman and infrared", "gruneisen_parameter": 1.28, "slope_cm-1_per_GPa": 1.7, "kinetic_energy_and_motion": "O 79%"}, {"frequency_cm-1": 293, "symmetry": "A", "allowed_in": "Raman and infrared", "gruneisen_parameter": 1.19, "slope_cm-1_per_GPa": 1.6, "kinetic_energy_and_motion": "O 92%"}, {"frequency_cm-1": 297, "symmetry": "A", "allowed_in": "Raman and infrared", "gruneisen_parameter": 1.74, "slope_cm-1_per_GPa": 2.5, "kinetic_energy_and_motion": "O 91%"}, {"frequency_cm-1": 301, "symmetry": "A", "allowed_in": "Raman and infrared", "gruneisen_parameter": 1.93, "slope_cm-1_per_GPa": 2.8, "kinetic_energy_and_motion": "O 89%"}, {"frequency_cm-1": 306, "symmetry": "A", "allowed_in": "Raman and infrared", "gruneisen_parameter": 1.82, "slope_cm-1_per_GPa": 2.6, "kinetic_energy_and_motion": "O 86%"}, {"frequency_cm-1": 313, "symmetry": "A", "allowed_in": "Raman and infrared", "gruneisen_parameter": 1.71, "slope_cm-1_per_GPa": 2.5, "kinetic_energy_and_motion": "O 87%"}, {"frequency_cm-1": 322, "symmetry": "A", "allowed_in": "Raman and infrared", "gruneisen_parameter": 2.07, "slope_cm-1_per_GPa": 3.2, "kinetic_energy_and_motion": "O 88%; stretches Hf–O"}, {"frequency_cm-1": 354, "symmetry": "A", "allowed_in": "Raman and infrared", "gruneisen_parameter": 1.98, "slope_cm-1_per_GPa": 3.3, "kinetic_energy_and_motion": "O 98%; stretches Hf–O"}, {"frequency_cm-1": 357, "symmetry": "A", "allowed_in": "Raman and infrared", "gruneisen_parameter": 1.97, "slope_cm-1_per_GPa": 3.3, "kinetic_energy_and_motion": "O 90%; stretches Hf–O"}, {"frequency_cm-1": 366, "symmetry": "A", "allowed_in": "Raman and infrared", "gruneisen_parameter": 1.74, "slope_cm-1_per_GPa": 3.0, "kinetic_energy_and_motion": "O 97%"}, {"frequency_cm-1": 370, "symmetry": "A", "allowed_in": "Raman and infrared", "gruneisen_parameter": 1.37, "slope_cm-1_per_GPa": 2.4, "kinetic_energy_and_motion": "O 95%; stretches Hf–O"}, {"frequency_cm-1": 376, "symmetry": "A", "allowed_in": "Raman and infrared", "gruneisen_parameter": 1.8, "slope_cm-1_per_GPa": 3.2, "kinetic_energy_and_motion": "O 95%; stretches Hf–O"}, {"frequency_cm-1": 385, "symmetry": "A", "allowed_in": "Raman and infrared", "gruneisen_parameter": 1.98, "slope_cm-1_per_GPa": 3.6, "kinetic_energy_and_motion": "O 97%; stretches Hf–O"}, {"frequency_cm-1": 396, "symmetry": "A", "allowed_in": "Raman and infrared", "gruneisen_parameter": 1.48, "slope_cm-1_per_GPa": 2.8, "kinetic_energy_and_motion": "O 97%; stretches Hf–O"}, {"frequency_cm-1": 403, "symmetry": "A", "allowed_in": "Raman and infrared", "gruneisen_parameter": 1.21, "slope_cm-1_per_GPa": 2.3, "kinetic_energy_and_motion": "O 98%; stretches Hf–O"}, {"frequency_cm-1": 434, "symmetry": "A", "allowed_in": "Raman and infrared", "gruneisen_parameter": 1.52, "slope_cm-1_per_GPa": 3.1, "kinetic_energy_and_motion": "O 97%; stretches Hf–O"}, {"frequency_cm-1": 443, "symmetry": "A", "allowed_in": "Raman and infrared", "gruneisen_parameter": 1.54, "slope_cm-1_per_GPa": 3.2, "kinetic_energy_and_motion": "O 98%; stretches Hf–O"}, {"frequency_cm-1": 453, "symmetry": "A", "allowed_in": "Raman and infrared", "gruneisen_parameter": 1.69, "slope_cm-1_per_GPa": 3.6, "kinetic_energy_and_motion": "O 97%; stretches Hf–O"}, {"frequency_cm-1": 457, "symmetry": "A", "allowed_in": "Raman and infrared", "gruneisen_parameter": 1.54, "slope_cm-1_per_GPa": 3.4, "kinetic_energy_and_motion": "O 98%; stretches Hf–O"}, {"frequency_cm-1": 458, "symmetry": "A", "allowed_in": "Raman and infrared", "gruneisen_parameter": 1.26, "slope_cm-1_per_GPa": 2.8, "kinetic_energy_and_motion": "O 97%; stretches Hf–O"}, {"frequency_cm-1": 474, "symmetry": "A", "allowed_in": "Raman and infrared", "gruneisen_parameter": 1.21, "slope_cm-1_per_GPa": 2.7, "kinetic_energy_and_motion": "O 97%; stretches Hf–O"}, {"frequency_cm-1": 477, "symmetry": "A", "allowed_in": "Raman and infrared", "gruneisen_parameter": 1.3, "slope_cm-1_per_GPa": 2.9, "kinetic_energy_and_motion": "O 98%; stretches Hf–O"}, {"frequency_cm-1": 477, "symmetry": "A", "allowed_in": "Raman and infrared", "gruneisen_parameter": 1.21, "slope_cm-1_per_GPa": 2.7, "kinetic_energy_and_motion": "O 98%; stretches Hf–O"}, {"frequency_cm-1": 484, "symmetry": "A", "allowed_in": "Raman and infrared", "gruneisen_parameter": 0.84, "slope_cm-1_per_GPa": 1.9, "kinetic_energy_and_motion": "O 99%; stretches Hf–O"}, {"frequency_cm-1": 497, "symmetry": "A", "allowed_in": "Raman and infrared", "gruneisen_parameter": 1.19, "slope_cm-1_per_GPa": 2.8, "kinetic_energy_and_motion": "O 98%; stretches Hf–O"}, {"frequency_cm-1": 506, "symmetry": "A", "allowed_in": "Raman and infrared", "gruneisen_parameter": 0.82, "slope_cm-1_per_GPa": 2.0, "kinetic_energy_and_motion": "O 98%; stretches Hf–O"}, {"frequency_cm-1": 516, "symmetry": "A", "allowed_in": "Raman and infrared", "gruneisen_parameter": 1.23, "slope_cm-1_per_GPa": 3.0, "kinetic_energy_and_motion": "O 99%; stretches Hf–O"}, {"frequency_cm-1": 517, "symmetry": "A", "allowed_in": "Raman and infrared", "gruneisen_parameter": 1.28, "slope_cm-1_per_GPa": 3.1, "kinetic_energy_and_motion": "O 98%; stretches Hf–O"}, {"frequency_cm-1": 525, "symmetry": "A", "allowed_in": "Raman and infrared", "gruneisen_parameter": 1.43, "slope_cm-1_per_GPa": 3.6, "kinetic_energy_and_motion": "O 98%; stretches Hf–O"}, {"frequency_cm-1": 530, "symmetry": "A", "allowed_in": "Raman and infrared", "gruneisen_parameter": 1.52, "slope_cm-1_per_GPa": 3.8, "kinetic_energy_and_motion": "O 98%; stretches Hf–O"}, {"frequency_cm-1": 541, "symmetry": "A", "allowed_in": "Raman and infrared", "gruneisen_parameter": 1.39, "slope_cm-1_per_GPa": 3.6, "kinetic_energy_and_motion": "O 98%; stretches Hf–O"}, {"frequency_cm-1": 551, "symmetry": "A", "allowed_in": "Raman and infrared", "gruneisen_parameter": 1.33, "slope_cm-1_per_GPa": 3.5, "kinetic_energy_and_motion": "O 99%; stretches Hf–O"}, {"frequency_cm-1": 570, "symmetry": "A", "allowed_in": "Raman and infrared", "gruneisen_parameter": 1.31, "slope_cm-1_per_GPa": 3.5, "kinetic_energy_and_motion": "O 99%; stretches Hf–O"}, {"frequency_cm-1": 579, "symmetry": "A", "allowed_in": "Raman and infrared", "gruneisen_parameter": 1.45, "slope_cm-1_per_GPa": 4.0, "kinetic_energy_and_motion": "O 99%; stretches Hf–O"}, {"frequency_cm-1": 622, "symmetry": "A", "allowed_in": "Raman and infrared", "gruneisen_parameter": 1.09, "slope_cm-1_per_GPa": 3.2, "kinetic_energy_and_motion": "O 99%; stretches Hf–O"}, {"frequency_cm-1": 637, "symmetry": "A", "allowed_in": "Raman and infrared", "gruneisen_parameter": 1.31, "slope_cm-1_per_GPa": 4.0, "kinetic_energy_and_motion": "O 99%; stretches Hf–O"}, {"frequency_cm-1": 657, "symmetry": "A", "allowed_in": "Raman and infrared", "gruneisen_parameter": 1.28, "slope_cm-1_per_GPa": 4.0, "kinetic_energy_and_motion": "O 100%"}, {"frequency_cm-1": 674, "symmetry": "A", "allowed_in": "Raman and infrared", "gruneisen_parameter": 1.17, "slope_cm-1_per_GPa": 3.7, "kinetic_energy_and_motion": "O 100%; stretches Hf–O"}, {"frequency_cm-1": 677, "symmetry": "A", "allowed_in": "Raman and infrared", "gruneisen_parameter": 1.11, "slope_cm-1_per_GPa": 3.6, "kinetic_energy_and_motion": "O 100%; stretches Hf–O"}, {"frequency_cm-1": 681, "symmetry": "A", "allowed_in": "Raman and infrared", "gruneisen_parameter": 1.01, "slope_cm-1_per_GPa": 3.3, "kinetic_energy_and_motion": "O 99%; stretches Hf–O"}, {"frequency_cm-1": 691, "symmetry": "A", "allowed_in": "Raman and infrared", "gruneisen_parameter": 0.96, "slope_cm-1_per_GPa": 3.2, "kinetic_energy_and_motion": "O 100%; stretches Hf–O"}, {"frequency_cm-1": 702, "symmetry": "A", "allowed_in": "Raman and infrared", "gruneisen_parameter": 1.12, "slope_cm-1_per_GPa": 3.7, "kinetic_energy_and_motion": "O 100%; stretches Hf–O"}, {"frequency_cm-1": 729, "symmetry": "A", "allowed_in": "Raman and infrared", "gruneisen_parameter": 0.99, "slope_cm-1_per_GPa": 3.4, "kinetic_energy_and_motion": "O 100%; stretches Hf–O"}], "bulk_modulus_GPa": 210, "percent_change_of_axes_for_1_percent_of_volume": {"a": 0.3, "b": 0.32, "c": 0.34}}, "structure": {"cell": {"a": 7.175, "b": 7.263, "c": 7.323, "alpha": 60.39, "beta": 60.82, "gamma": 89.68}, "sites": [["Ce", "1a", 0.0023, 0.0022, -0.0019], ["Hf", "1a", 0.0262, 0.5426, 0.9484], ["Hf", "1a", 0.0468, 0.026, 0.4463], ["Hf", "1a", 0.4942, 0.0048, 0.5104], ["Hf", "1a", 0.5095, 0.4938, 0.0093], ["Hf", "1a", 0.522, 0.0413, 0.9453], ["Hf", "1a", 0.5367, 0.5188, 0.4494], ["Hf", "1a", 0.9918, 0.5157, 0.5098], ["O", "1a", 0.0025, 0.3403, 0.8346], ["O", "1a", 0.1247, 0.8931, 0.7357], ["O", "1a", 0.1734, 0.8742, 0.2228], ["O", "1a", 0.1776, 0.3576, 0.1166], ["O", "1a", 0.3072, 0.4824, 0.3537], ["O", "1a", 0.3712, 0.6757, 0.6178], ["O", "1a", 0.4018, 0.1703, 0.697], ["O", "1a", 0.4065, 0.116, 0.2439], ["O", "1a", 0.4896, 0.8112, 0.8515], ["O", "1a", 0.6162, 0.3974, 0.7494], ["O", "1a", 0.6561, 0.8439, 0.1289], ["O", "1a", 0.6726, 0.3887, 0.2016], ["O", "1a", 0.8153, 0.0088, 0.3499], ["O", "1a", 0.8731, 0.1701, 0.6353], ["O", "1a", 0.8761, 0.6771, 0.7083], ["O", "1a", 0.8963, 0.6036, 0.2544]], "relaxed_in": "r²SCAN", "starting_structure": "an ordered model of a disordered alloy, made by putting other elements into a structure from the Materials Project or the Crystallography Open Database and relaxing it with the learned potential PET-OMat"}, "ground_state": {"method": "r²SCAN", "program": "dft", "energy_above_hull_meV_per_atom": 44, "magnetic_order": "none"}, "notes_on_the_results": {"notes": ["A separate calculation of its harmonic spectrum, by frozen waves, found no imaginary mode at its own wavevectors.", "The remaining notes are on the crystal's structure and ground state.", "The ground state's band edges weren't searched for again with spin–orbit coupling, so its gap with that may be too wide."]}, "run_times": {"this_property": ["r²SCAN relaxation in a fixed cell, 11 runs (24 atoms, 150 k-points): from 2.3 min (3 steps) to 8.4 min (6 steps) on 16 vCPUs, summing to 45 min.", "r²SCAN DFPT Γ-point phonons with their ground state, 3 runs (24 atoms, 60 k-points): 1.8 to 2.4 h each on 16 vCPUs (AMD EPYC), summing to 6.2 h.", "Together these used 112 vCPU-hours."]}}